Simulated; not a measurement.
{"property": "formation energy and charge levels of a defect in a 2D semiconductor or insulator", "host": "monolayer MoSe₂ (2H)", "formula": "MoSe2", "defect": "Na on a site of Se", "symbol": "Na_Se", "series": ["Atoms on a site of Se, in monolayer MoSe₂, with what is put in changing", "Monolayers with Na on the site of an anion, with the host changing"], "method": "Plane-wave PAW DFT in our DFT code, on a free-standing monolayer that repeats only in its plane, with no symmetry and no vibrations. r²SCAN+rVV10 made 81 rough relaxations in a cell of 48 sites at one k-point, from different sites, remade bonds, random moves and net spins, and from the lowest neutral shapes among 120 relaxations in a learned potential. The search had no starts from the learned potential PET-MAD. In 3,051 other cases its starts gave a neutral form over 0.1 eV (4% of a typical gap) below the other first starts' in 1.0%, and such a form of another defect in 2.4%. That test covered only neutral states. r²SCAN+rVV10 relaxed the lowest few at each charge in the main cell of 108 sites at Γ, and HSE06, which has no dispersion here, relaxed the lowest few of those, and each charge's shape at the next. r²SCAN+rVV10 also tried HSE06's lowest. rev-vdW-DF2 relaxed only r²SCAN+rVV10's lowest, or failing that HSE06's. Each of these three functionals has its own lattice, which is held. Forces were brought under 0.025 eV/Å. The charges from −2 to +2 were tried. The screened hybrid is a single point on HSE06's structure. It is r²SCAN with a share of exact exchange that follows the sheet's calculated screening, from 6% at short range to 100% at long range. Spin–orbit coupling is only in the values that name it, which are single points with any moment along the normal. Each listed charge's lowest state in the main cell was tested by our DFT code's search for lower electronic states. A charged cell is corrected to a lone defect by our own form of the dielectric-slab correction (after Komsa and others, Phys. Rev. X 4, 031044), with r²SCAN+rVV10's static polarisabilities and the far atoms' potentials.", "lab_check_and_known_error": "This kind missed its lab check for levels, sites and ionisation energies, and passed it for the type of doping. The levels were measured by tunnelling in Mo and W dichalcogenides on substrates, while these sheets are free, and are themselves uncertain by 0.1 to 0.35 eV. With spin–orbit shifts added, HSE06's one-electron levels missed 21 measured depths by 0.30 eV on average (14% of the gap, against a mark of 10%), mostly by being shallower, and ordered 87% of clearly different pairs rightly. Its charge transition levels missed 12 by 0.29 eV (15%), the screened hybrid's by 0.27 (14%), and both ordered only 55% rightly. HSE06 had the measured type of doping in 24 of 26 cases, and the site, shape or spin in 10 of 14, some of them measured on thicker crystals, and two hosts' ionisation energies missed by 3% on average. Before doubtful measurements were set aside those were 25 of 29, 10 of 15 and, for three hosts, 6%. No formation energy was checked against a measurement. In r²SCAN+rVV10, and mostly in Mo and W dichalcogenides, a cell about twice as large moved formation energies and levels by 0.02 eV on average (under 1% of the mean energy or gap), though a shallow carrier's can move by 0.2. In that functional VASP repeated 49 formation energies to 0.02 eV on average (0.7% of their mean size), and 99 levels to under 0.01 eV (0.3% of the gap). In 59 cases from across this kind, a search with three times the starts found an HSE06 state that was over 0.1 eV lower (4% of a typical gap) at 10 of 195 charges, by up to 0.85 eV, though at none in a Mo or W dichalcogenide.", "definitions": "A defect counts as named while its guests stay near their sites and no other atom leaves its own by most of a bond. Other defects of the same atoms, such as swaps, weren't searched in full. Charge transition levels are thermodynamic, between the lowest shapes and spins found at each charge, and include the weakly screened energy of charging a sheet in vacuum. Of the band gaps, only the screened hybrid's and G₀W₀'s have that energy too, so a level just beyond another method's edge (a negative depth) can be inside a free sheet's gap. The screened hybrid's depths can be a few tenths of an eV too large, as its gap is mostly wider than G₀W₀'s and lacks spin–orbit coupling. A substrate or a dielectric would narrow the gap, and make donors and acceptors shallower. A carrier spreads over the cell if its mean weight on the outer half of the atoms is over 60% of that on all. A charge that is only such a carrier isn't counted, and a method that doesn't hold a charge has no value for its levels. A defect that is positive at mid-gap acts as a donor, and one that is negative as an acceptor, while a neutral one may still be a deep trap. There two charges are given where a level lies within 0.1 eV, and a neutral defect's spread carrier counts as given up. The screening length is 2π times the in-plane polarisability. One-electron levels are Kohn–Sham eigenvalues above that method's valence band, aligned by the far atoms with no charge correction. They're among the ten bands on either side of the last filled one, less those that spread over the cell. Without spin or spin–orbit coupling each holds two electrons. HSE06's solid reservoirs have r²SCAN+rVV10's cells, which are scaled to its own minimum unless they hold layers, chains or molecules. In a limit that is rich in one of the host's elements, the monolayer sets the other's, and no further compound is considered. A method in which the monolayer is unstable against its elements has no such limits. Heights count from the bent sheet, and nearest atoms are in Å from the defect's middle, with z along the normal. Moments are Hirshfeld's. A small v is a vacancy.", "notes": ["At the charge +2, r²SCAN+rVV10 didn't hold a further hole at the defect.", "In HSE06 the level to the charge -2 lies well inside the conduction band, and isn't listed."], "host_values": {"lattice_constants_Å": {"HSE06": [3.281], "r²SCAN+rVV10": [3.304], "rev-vdW-DF2": [3.304]}, "bonds_in_HSE06_Å": {"Mo–Se": [2.51]}, "band_gap_eV": {"HSE06": 1.98, "screened hybrid": 2.44, "r²SCAN+rVV10": 1.57, "rev-vdW-DF2": 1.49, "r²SCAN+rVV10 with spin–orbit coupling": 1.46, "G₀W₀ from r²SCAN, on HSE06's structure": 2.18}, "valence_band_from_the_vacuum_eV": {"HSE06": -5.72, "screened hybrid": -5.99, "r²SCAN+rVV10": -5.58, "rev-vdW-DF2": -5.53, "r²SCAN+rVV10 with spin–orbit coupling": -5.48}, "static_screening_length_in_r²SCAN+rVV10_Å": 49.5, "carriers_trapped_by_the_perfect_sheet": {"about": "In the same cells and methods, the sheet with no defect was searched for a pair of holes or of electrons that traps itself, from joined atoms and broken bonds, and in HSE06 for a single carrier, from a few distortions. A positive depth means that they are lower trapped than in the band, and a negative one that the state is metastable. No barrier to trapping was calculated, and none of this was checked against a measurement.", "states": [{"carriers": "an electron", "structure_in_HSE06": "No bond is made or broken. The largest moment is 0.53 μB, on Mo.", "transition": "(0/-1)", "below_the_conduction_band_eV": {"HSE06": -0.29, "screened hybrid": -0.07}}]}, "formation_energy_eV_per_formula_unit": {"HSE06": -2.31, "r²SCAN+rVV10": -2.05, "rev-vdW-DF2": -1.85}}, "formation_energy_when_neutral_eV": {"from bcc Na and solid Se (P3_121)": {"HSE06": 1.7, "r²SCAN+rVV10": 1.62, "rev-vdW-DF2": 1.67}, "on the two limits": "They are lower bounds, since a guest's own compounds with the host's elements may form first, which can raise them by several eV.", "Mo-rich, with Na from bcc Na": {"HSE06": 0.54, "r²SCAN+rVV10": 0.59, "rev-vdW-DF2": 0.75}, "Se-rich, with Na from bcc Na": {"HSE06": 1.7, "r²SCAN+rVV10": 1.62, "rev-vdW-DF2": 1.67}}, "charge_with_the_Fermi_level_at_mid_gap": {"HSE06": "0", "screened hybrid": "0", "r²SCAN+rVV10": "0", "rev-vdW-DF2": "0"}, "charges_stable_within_the_gap": {"HSE06": [1, 0, -1], "screened hybrid": [1, 0, -1]}, "charge_transition_levels": [{"transition": "(+1/0)", "from_the_vacuum_eV": {"HSE06": -5.13, "screened hybrid": -5.11, "r²SCAN+rVV10": -5.13, "rev-vdW-DF2": -5.05, "r²SCAN+rVV10 with spin–orbit coupling": -5.12}, "above_the_valence_band_eV": {"HSE06": 0.6, "screened hybrid": 0.87, "r²SCAN+rVV10": 0.45, "rev-vdW-DF2": 0.49, "r²SCAN+rVV10 with spin–orbit coupling": 0.36}, "below_the_conduction_band_eV": {"HSE06": 1.38, "screened hybrid": 1.56, "r²SCAN+rVV10": 1.12, "rev-vdW-DF2": 1.01, "r²SCAN+rVV10 with spin–orbit coupling": 1.1}}, {"transition": "(0/-1)", "from_the_vacuum_eV": {"HSE06": -4.23, "screened hybrid": -4.19, "r²SCAN+rVV10": -4.21, "rev-vdW-DF2": -4.14, "r²SCAN+rVV10 with spin–orbit coupling": -4.21}, "above_the_valence_band_eV": {"HSE06": 1.49, "screened hybrid": 1.79, "r²SCAN+rVV10": 1.37, "rev-vdW-DF2": 1.4, "r²SCAN+rVV10 with spin–orbit coupling": 1.27}, "below_the_conduction_band_eV": {"HSE06": 0.48, "screened hybrid": 0.64, "r²SCAN+rVV10": 0.2, "rev-vdW-DF2": 0.1, "r²SCAN+rVV10 with spin–orbit coupling": 0.19}}], "agreement_of_the_methods": "HSE06, r²SCAN+rVV10 and rev-vdW-DF2 agree on the sign of the formation energy from the elements, and span 0.08 eV, or 5% of the largest. HSE06, screened hybrid, r²SCAN+rVV10 and rev-vdW-DF2 agree on its charge at mid-gap. From the vacuum, the 4 functionals' (+1/0) levels span 0.08 eV, or 4% of HSE06's gap. From the vacuum, the 4 functionals' (0/-1) levels span 0.09 eV, or 5% of HSE06's gap.", "states": [{"charge": 1, "method": "HSE06", "net_spin_μB": 0, "structure": "One Na lies 1.20 Å outwards from a site of Se, with 6 Se at 3.37 (×2), 3.39 and 3.41 (×3) Å and 3 Mo at 3.41 (×2) and 3.43 Å.", "Bader_charges_e": ["Na +0.88"], "one_electron_levels_in_the_gap_eV": {"HSE06": ["1.37 (×2): empty, 71% on Mo, 27% on Se"], "r²SCAN+rVV10 with spin–orbit coupling": ["0.83 (×2): empty", "0.86 (×2): empty"]}, "charge_correction_eV": 0.84, "nearest_atoms": ["Na 0.02 0.00 2.78", "Mo -1.58 0.91 -0.12", "Mo -0.02 -1.80 -0.12", "Mo 1.55 0.91 -0.12", "Se -1.60 2.76 1.59", "Se 1.58 -2.75 1.59", "Se 3.16 0.00 1.59", "Se 1.57 2.76 1.59", "Se -3.19 0.00 1.59", "Se -1.61 -2.75 1.59", "Se -0.02 0.00 -1.82"]}, {"charge": 0, "method": "HSE06", "net_spin_μB": 1, "structure": "One Na lies 1.02 Å outwards and 0.10 Å sideways from a site of Se, with 6 Se at 3.25, 3.27, 3.35, 3.38, 3.40 and 3.42 Å and 3 Mo at 3.29 (×2) and 3.31 Å.", "largest_moments_μB": ["Mo 0.64", "Mo 0.64", "Mo -0.26", "Mo -0.12"], "Bader_charges_e": ["Na +0.87"], "one_electron_levels_in_the_gap_eV": {"HSE06": ["0.47: up, filled, 69% on Mo, 29% on Se", "1.66: up, empty, 73% on Mo, 25% on Se", "1.70: down, empty, 72% on Mo, 25% on Se", "1.88: down, empty, 67% on Mo, 31% on Se"], "r²SCAN+rVV10 with spin–orbit coupling": ["0.53: filled", "1.13: empty", "1.19: empty", "1.33: empty"]}, "nearest_atoms": ["Na 0.00 0.00 2.60", "Mo -0.02 -1.89 -0.11", "Mo -1.66 0.79 -0.15", "Mo 1.62 0.79 -0.15", "Se 1.58 -2.84 1.59", "Se -1.62 -2.84 1.59", "Se -1.62 2.64 1.57", "Se 1.58 2.64 1.57", "Se -3.23 -0.11 1.59", "Se 3.19 -0.11 1.59", "Se -0.02 -0.08 -1.81"]}, {"charge": -1, "method": "HSE06", "net_spin_μB": 2, "structure": "One Na lies 0.88 Å outwards from a site of Se, with 3 Mo at 3.21 Å and 6 Se at 3.30 Å.", "largest_moments_μB": ["Mo 0.73", "Mo 0.73", "Mo 0.73", "Mo -0.14", "Mo -0.14", "Mo -0.14"], "Bader_charges_e": ["Na +0.85"], "one_electron_levels_in_the_gap_eV": {"HSE06": ["0.69 (×2): up, filled, 71% on Mo, 27% on Se", "0.12: down, filled, 63% on Mo, 24% on Se, 13% on Na"], "r²SCAN+rVV10 with spin–orbit coupling": ["0.03: filled", "0.75: filled", "0.80: filled"]}, "charge_correction_eV": 0.63, "nearest_atoms": ["Na 0.00 0.00 2.45", "Mo -0.01 -1.87 -0.16", "Mo -1.63 0.94 -0.16", "Mo 1.62 0.94 -0.16", "Se -3.20 0.00 1.57", "Se 1.59 -2.76 1.57", "Se 1.58 2.77 1.57", "Se -1.60 2.77 1.58", "Se 3.18 0.00 1.58", "Se -1.61 -2.76 1.58", "Se -0.01 0.00 -1.80"], "next_states_found": [{"higher_by_eV": {"HSE06": 0.19}, "net_spin_μB": 0, "structure": "One Na lies 0.88 Å outwards and 0.07 Å sideways from a site of Se, with 3 Mo at 3.18 and 3.23 (×2) Å and 6 Se at 3.25 (×2), 3.29 (×2) and 3.38 (×2) Å. Its moments are opposed (a broken-symmetry state), so this isn't a true gap between multiplets."}, {"higher_by_eV": {"HSE06": 0.35}, "net_spin_μB": 0, "structure": "One Na lies 0.91 Å outwards and 0.16 Å sideways from a site of Se, with 4 Se at 3.20 (×2) and 3.25 (×2) Å and 3 Mo at 3.21 (×2) and 3.22 Å."}]}], "lowest_neutral_shapes_of_the_search": [{"method": "r²SCAN+rVV10, roughly, in the small cell", "above_the_lowest_eV": 0.0, "net_spin_μB": 1, "structure": "One Na lies 1.01 Å outwards and 0.11 Å sideways from a site of Se, with 4 Se at 3.26, 3.28 and 3.38 (×2) Å and 3 Mo at 3.29 (×2) and 3.31 Å."}, {"method": "r²SCAN+rVV10, roughly, in the small cell", "above_the_lowest_eV": 2.18, "net_spin_μB": 1, "structure": "One Mo lies 0.05 Å along the normal and 1.29 Å sideways from a site of Mo, with 7 Se at 2.52 (×4), 2.64, 2.74 and 2.79 Å, 2 Mo at 2.55 Å and 1 Na at 3.79 Å. One Se lies 1.36 Å inwards and 0.57 Å sideways from a site of Se, with 3 Mo at 2.40 (×2) and 2.64 Å and 1 Na at 2.89 Å. One Na lies 0.92 Å outwards and 0.48 Å sideways from a site of Se, with 3 Se at 2.89 and 3.10 (×2) Å and 3 Mo at 3.48 (×2) and 3.79 Å."}], "run_times": ["r²SCAN+rVV10 single point in our DFT code (48 atoms): 16 s on 4 vCPUs (AMD EPYC).", "r²SCAN+rVV10 rough relaxations of the search, up to eight in turn, in our DFT code, 23 runs (48 atoms): 35 to 5,020 s each on 4 vCPUs (AMD EPYC 9755).", "relaxations with a learned potential, and not DFT (48 atoms): 10 s on one shared H100.", "r²SCAN+rVV10 single point in our DFT code, 6 runs (108 atoms): 37 to 199 s each on 16 vCPUs (AMD EPYC, AMD EPYC 9755).", "r²SCAN+rVV10 relaxation in our DFT code, 10 runs (108 atoms): 113 to 2,276 s each on 16 vCPUs (AMD EPYC 9755).", "HSE06 single point in our DFT code (108 atoms): 18 s on one H200.", "HSE06 relaxation in our DFT code, 10 runs (108 atoms): 14 to 60 s each on one H100.", "HSE06 search for a lower electronic state in our DFT code, 4 runs (108 atoms): 42 to 58 s each on one H100.", "r²SCAN+rVV10 search for a lower electronic state in our DFT code, 5 runs (108 atoms): 474 to 1,864 s each on 16 vCPUs (AMD EPYC 9755).", "screened hybrid single point in our DFT code (108 atoms): 23 s on one H200.", "screened hybrid single point with a search for a lower electronic state in our DFT code, 4 runs (108 atoms): 59 to 139 s each on one H100.", "rev-vdW-DF2 single point in our DFT code (108 atoms): 30 s on 16 vCPUs (AMD EPYC).", "rev-vdW-DF2 relaxation with a search for a lower electronic state in our DFT code, 4 runs (108 atoms): 102 to 355 s each on 16 vCPUs (AMD EPYC 9755, Intel Xeon 6975P-C).", "r²SCAN+rVV10 spin–orbit single point in our DFT code (108 atoms): 14 s on one H200.", "r²SCAN+rVV10 spin–orbit single point with a search for a lower electronic state in our DFT code, 4 runs (108 atoms): 20 to 50 s each on one H100."]}